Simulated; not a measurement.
{"formula": "RuBrCl6", "space_group": "C2/c", "property": "effective masses", "method": {"name": "r²SCAN+rVV10 without spin–orbit coupling or phonons, as the bare bands' conductivity masses, averaged over each edge's carriers at 300 K", "program": "The DFT code and BoltzTraP2 26.3.1"}, "notes": ["A carrier's mass is the harmonic mean over directions.", "The distance to the next band is the least at one k-point, among the states within 0.1 eV of the edge.", "The moments are held in their order, which a real crystal may have lost at 300 K. Another order, even of nearly the same energy, can halve or double a heavy mass.", "Values are capped at 50 mₑ. A heavier mass is only rough, and the interpolation's noise can make it far too light.", "The remaining notes are on the crystal's structure and ground state.", "Without a U, the gap in r²SCAN+rVV10 of a compound with moments on an open d shell can be several times too narrow.", "r²SCAN+rVV10 can choose the wrong magnetic order, or give one to a crystal that really has none."], "caution": "Some of these results are doubtful; see the notes after them.", "values": {"electron_mass_mₑ": "over 50", "electron_masses_by_direction_mₑ": {"along b": 49, "at 17° from [101]": "over 50", "at 19° from [10−1]": "over 50"}, "electron_density_of_states_mass_mₑ": 22, "effective_density_of_conduction_states_at_300_K_per_cm3": 2.6e+21, "distance_to_the_next_conduction_band_of_its_spin_eV": 0.0, "hole_mass_mₑ": 6.1, "hole_masses_by_direction_mₑ": {"at 17° from [10−1]": 4.5, "at 19° from [101]": 7.0, "along b": 7.5}, "hole_density_of_states_mass_mₑ": 6.8, "effective_density_of_valence_states_at_300_K_per_cm3": 4.4e+20, "distance_to_the_next_valence_band_of_its_spin_eV": 0.0}, "structure": {"cell": {"a": 9.822, "b": 8.967, "c": 10.231, "beta": 101.3}, "sites": [["Ru", "4c", 0.25, 0.25, 0], ["Br", "4e", 0, 0.5026, 0.25], ["Cl", "8f", 0.0376, 0.1836, 0.0381], ["Cl", "8f", 0.1706, 0.4984, 0.9517], ["Cl", "8f", 0.1843, 0.1787, 0.7845]], "relaxed_in": "r²SCAN+rVV10", "starting_structure": "a calculated one from the Alexandria database"}, "ground_state": {"method": "r²SCAN+rVV10", "program": "dft", "energy_above_hull_meV_per_atom": 42, "magnetic_order": "antiferromagnetic"}, "notes_on_the_results": {"notes": ["Electrons: 49.3 mₑ along b, 50 at 17° from [101] and 160 at 19° from [10−1], with a harmonic mean of 64. Their density-of-states mass, with all bands and valleys, is 21.9 mₑ. Two bands of one spin meet at the edge, to within 5 meV.", "The gap of these bands, 0.76 eV, is well under HSE06's, 1.51, so their edges may be other states than the real ones, or have other shapes.", "The magnetic cell is twice as large as the crystal's primitive cell. That folds the bands, so the next band can be the same one, brought from another wavevector.", "The remaining notes are on the crystal's structure and ground state.", "The ground state leaves out spin–orbit coupling, which is strong on Ru, and can change or remove the moments, and with them the order and any gap."], "on_the_method": {"known_error": "We have no test on magnets or on bands as narrow as its electrons' and holes', whose masses depend strongly on the functional, and whose real carriers often hop as small polarons."}}, "run_times": {"this_property": ["r²SCAN+rVV10 single point with band energies, 8 runs (32 atoms, 48 k-points, spin-polarised): from 35 s (bands at 1 k-point) to 3.2 min (bands at 160 k-points) on 16 vCPUs, summing to 18 min.", "BoltzTraP2, band interpolation and Boltzmann transport (32 atoms, 36 bands, 226 irreducible k-points): 7 s on 4 vCPUs (AMD EPYC).", "Together these used 4.7 vCPU-hours."]}}